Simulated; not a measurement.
{"step": "(CH3)2NNH2* → CH3N(CH2)NH2* + H*", "covered_by": "Cl*, 6 in the cell, or 5.9 a nm²", "face": "Ru(0001)", "about": "Part of a network of reactions for the thermal atomic layer deposition of Ru on itself. The slab was cut from the crystal at rev-vdW-DF2's lattice (a = 2.711, c = 4.276 Å), and is 6.4 Å thick, with its lowest 50% of atoms held. In rev-vdW-DF2's tests of this slab with Cl, CO and an adatom, a finer k-mesh than the energies' moved an energy of adsorption by up to 0.01 eV (0.5%), a wider cell (where the site was the same) by 0.01 eV (0.6%), and more held layers by 0.07 eV (3.3%), where the percentages are of those energies' mean size.", "method": "Plane-wave PAW DFT in our DFT code. rev-vdW-DF2 made the structures and vibrations, from starts that learned potentials proposed, and r²SCAN+rVV10, optB88-vdW and RPBE are single points on those structures. optB88-vdW is close kin to rev-vdW-DF2, so their agreement shows little. RPBE has no dispersion, so it binds large fragments too weakly, to the slab and to each other. A star marks what is adsorbed. Energies are electronic, with no zero-point energy unless they say so. PET-MAD ran with D3 dispersion. The slab is Ru64, with its lowest 32 atoms held, in a cell of 1.02 nm² by 25 Å, with a dipole correction. Its k-mesh is 2×2 shifted for structures and 3×3 shifted for energies, which are extrapolated from a Gaussian smearing of 0.2 eV. Each energy had a search for lower electronic states. rev-vdW-DF2's also tested for a magnet, and the other methods have spin only where it found one. In a bond or a structure the slab's atoms are marked (s) and the layer's (l), and z is from the slab's highest atom under the layer alone. Atoms count as bonded within 1.22 times the sum of their covalent radii plus 0.1 Å, and hollows of different stacking aren't told apart. Wavenumbers are with the slab held still, so by the reduced mass the stretch of a bond to one of its atoms is too low, by up to about half where that atom is much the lighter. The layer is held still too, so the stretch of a heavy atom's bond to one of its light atoms can be several times too low. The layer's copies are spectators, and whatever the equation names is added to them. Every structure has that same count, which stay whole on the slab but are arranged anew, and its energy is taken against the layer alone, as its own search arranged it, which needn't be the lowest way. What is added can squeeze the spectators into the rest of a small cell, which can cost more than on a wide face at this coverage. Only a metal atom that is added, bare or in a complex, may bond to spectators, and not if one of its ligands is their like. Any other bond to one counts as another species, and so as another step. Whether such a layer would form, or last at a process's temperature, isn't tested here. Each reactant and product is at its lowest found, in a cell of its own with the whole layer.", "the_layer_alone_in_rev-vdW-DF2": {"copies_by_their_bonds": {"Cl to 3 Ru": 4, "Cl to 2 Ru": 2}}, "search": "The learned potential PET-MAD began 18 scans and 40 guesses with the bonds half made, tried tops in 96 further arrangements of the spectators, and refined the lowest. DFT tried 3 of its lowest paths, and a lower one may exist. Moves between sites, of the spectators too, are taken to be faster than the step.", "known_errors": ["Against 15 barriers of small molecules on Ru, Rh, Ir and NiAl, derived from measurements (three are those of functionals that match molecular beams, one of them RPBE), the mean absolute error was 0.41 eV (46% of the mean size) in rev-vdW-DF2, 0.50 (55%) in r²SCAN+rVV10, 0.35 (39%) in optB88-vdW and 0.16 (18%) in RPBE. On average rev-vdW-DF2 put the 7 from the gas 0.56 eV (77%) too low, the 5 splittings on the surface 0.29 eV (31%) too low and the 3 recombinations 0.28 eV (22%) too high. In rev-vdW-DF2, 29 differences between them of over 0.2 eV (0.87 on average) were 58% off, and 86% had the right sign. So rev-vdW-DF2 missed our pass mark (0.2 eV and 25%, with differences under 50% off and 85% right in sign). RPBE met it. Trends between faces are barely tested. No measured case had a halogen, a precursor or a large ligand, or was on Mo or a silicide.", "That check is of clean faces. Among spectators only two values were checked, water's binding among O on Ru and CO's barrier to burning among O on Rh (with 0.44 of a layer, against the measured 0.5), and the mean absolute error was 0.18 eV (20% of the mean size) in rev-vdW-DF2, 0.33 (37%) in r²SCAN+rVV10, 0.18 (21%) in optB88-vdW and 0.27 (30%) in RPBE. These are too few for a pass.", "A lower arrangement may exist. A fragment that is no step's reactant has seldom had such a start.", "Of 161 random states and tops on covered faces, a search twice as long from another seed found one lower by over 0.1 eV for 29 (18%), by 1.12 eV at most, and only a higher one for 25. It found one for 1 of the 2 that had none.", "In 14 random cases with no spin in the narrower cells, VASP's r²SCAN+rVV10 gave the saddles' heights over their two ends within 0.008 eV of this program's on average (1.0% of their mean size), and 0.04 eV at worst."], "outcome": "The top is a saddle that was converged on DFT's forces, with a negative curvature along its mode. DFT relaxations from its two sides gave the structures before and after it. Those could stop at 0.05 eV/Å, so either may be a shelf and no true minimum.", "top_above_the_reactants_eV": {"covered": {"rev-vdW-DF2": 0.47, "r²SCAN+rVV10": 0.45, "optB88-vdW": 0.57}, "clean": {"rev-vdW-DF2": 0.55, "r²SCAN+rVV10": 0.54, "optB88-vdW": 0.66, "RPBE": 0.7}}, "top_above_the_free_molecule_eV": {"covered": {"rev-vdW-DF2": -0.95, "r²SCAN+rVV10": -1.17, "optB88-vdW": -0.99, "RPBE": 0.72, "range": "1.89 eV, 197% of their mean size (0.22 eV without RPBE)", "signs": "differ, but only by RPBE's"}, "clean": {"rev-vdW-DF2": -1.26, "r²SCAN+rVV10": -1.52, "optB88-vdW": -1.15, "RPBE": 0.21}}, "rise_of_the_top_from_the_clean_face_eV": {"rev-vdW-DF2": 0.31, "r²SCAN+rVV10": 0.35, "optB88-vdW": 0.16, "RPBE": 0.51, "range": "0.35 eV, 105% of their mean size (0.19 eV without RPBE)", "signs": "agree"}, "rates": {"about": "By transition-state theory, at kT/h over the highest in free energy of the top and the two sides, with no tunnelling, diffusion or count of equivalent paths. Where two fragments meet, a constant is per site, and is to be multiplied by both coverages. The adsorbate's atoms vibrate harmonically on a rigid slab, with imaginary modes and those under 50 cm⁻¹ raised to that, which understates the entropy of what is loosely bound. They leave out the layer's own vibrations and the entropy of its arrangements. The products apart have no energy here, so no rise to them is counted.", "°C": [200, 300, 400], "forward": {"rev-vdW-DF2_zero_point_change_to_the_top_eV": -0.13, "rev-vdW-DF2_prefactor_over_the_top_at_300_°C_per_s": "7.2e+11", "log10_rate_constant_per_s": {"rev-vdW-DF2": [8.2, 8.9, 9.3], "r²SCAN+rVV10": [8.4, 9.0, 9.4], "optB88-vdW": [7.2, 8.0, 8.6], "RPBE": [2.9, 4.5, 5.6], "range": [5.5, 4.5, 3.8], "range_without_RPBE": [1.2, 1.0, 0.8]}}, "from_the_gas": {"about": "Of an ideal gas that is trapped at every collision, and then either leaves or takes this step, on 15 sites a nm². It assumes a free way to where the path begins, which may be a ready hole in the layer, so the real chance may be orders of magnitude lower.", "collisions_per_site_and_s_at_10_Pa": [10000.0, 9500.0, 8700.0], "log10_chance_per_collision_if_the_way_in_is_free": {"rev-vdW-DF2": [0.0, 0.0, 0.0], "r²SCAN+rVV10": [0.0, 0.0, 0.0], "optB88-vdW": [0.0, 0.0, 0.0], "RPBE": [-13.2, -11.9, -10.9], "range": [13.2, 11.9, 10.9], "range_without_RPBE": [0.0, 0.0, 0.0]}}}, "in_rev-vdW-DF2": {"apart": {"(CH3)2NNH2*": "N to 1 Ru", "H*": "H to 3 Ru"}, "along_the_path": {"before": {"eV_against_the_top_on_the_structures_mesh": -0.51, "parting_C1–H4_Å": 1.11, "bonded": "N to 1 Ru (×2)"}, "top": {"eV_against_the_top_on_the_structures_mesh": 0.0, "parting_C1–H4_Å": 1.46, "bonded": "C to 1 Ru; H to 1 Ru; N to 1 Ru (×2)"}, "after": {"eV_against_the_top_on_the_structures_mesh": -0.72, "parting_C1–H4_Å": 2.42, "bonded": "C to 1 Ru; H to 3 Ru; N to 1 Ru (×2)"}}, "at_the_top": {"bonds_to_the_slab_Å": {"C1–Ru(s)": [2.26], "H4–Ru(s)": [1.65], "N5–Ru(s)": [2.27], "N10–Ru(s)": [2.15]}, "own_bonds_Å": {"C1–N5": 1.49, "N5–C6": 1.48, "N5–N10": 1.47}, "bader_charge_e": 0.17, "bader_charges_e": {"C1": 0.12, "N5": -0.63, "C6": 0.27, "N10": -0.7}, "work_function_eV": {"the_layer_alone": 5.26, "with_it": 4.54}, "wavenumbers_cm-1": "859i 133 162 180 224 260 283 341 363 472 540 637 648 790 824 916 1001 1075 1114 1140 1211 1227 1290 1387 1410 1430 1441 1540 1946 2864 2918 3020 3049 3058 3116 3355", "to_the_nearest_spectators_Å": ["H11–Cl(l) 2.39", "H3–Cl(l) 2.60", "H8–Cl(l) 2.65"], "structure_Å": "C1 0.00 0.00 2.22; H2 0.65 0.25 3.08; H3 -1.00 0.40 2.42; H4 0.83 0.99 1.54; N5 -0.09 -1.48 2.14; C6 -0.77 -2.05 3.33; H7 -1.80 -1.66 3.35; H8 -0.80 -3.14 3.24; H9 -0.24 -1.75 4.25; N10 1.29 -1.96 2.05; H11 1.93 -1.36 2.60; H12 1.32 -2.93 2.41; Ru(s) 0.40 0.45 0.04; Ru(s) -0.86 -1.89 0.04; Ru(s) 1.78 -1.92 -0.04; Cl(l) 3.44 0.48 2.38; Cl(l) -2.18 2.69 2.06; Cl(l) -0.12 -5.42 2.07"}}, "doubts": ["The barrier to getting through the layer from the gas has no estimate here, and may be what limits this step."], "run_times": ["a search for a fragment's layers with the learned potential PET-MAD (77 atoms): 969 s on 16 vCPUs (AMD EPYC).", "anneals by molecular dynamics, and relaxations with a learned potential, and not DFT (70 atoms): 92 s on one shared H100.", "relaxations with a learned potential, and not DFT (70 atoms): 1 s on one shared H100.", "rev-vdW-DF2 relaxation of a slab in our DFT code, 4 runs (70 atoms): 33 to 39 s each on 16 vCPUs (AMD EPYC).", "rev-vdW-DF2 single point on a slab in our DFT code, with a search for lower electronic states, 4 runs (70 to 82 atoms): 27 to 636 s each on 16 vCPUs (AMD EPYC, Intel Xeon).", "a search for a fragment's poses with the learned potential PET-MAD (76 atoms): 376 s on 16 vCPUs (AMD EPYC).", "a search for a step's saddles with the learned potential PET-MAD, 2 runs (76 to 82 atoms): 800 to 1,680 s each on 16 vCPUs (AMD EPYC, Intel Xeon).", "a search for a fragment's poses among spectators with the learned potential PET-MAD (82 atoms): 327 s on 16 vCPUs (AMD EPYC).", "rev-vdW-DF2 search for a saddle and its ends in our DFT code, with the learned potential PET-MAD choosing the steps (82 atoms): 858 s on 16 vCPUs (AMD EPYC).", "r²SCAN+rVV10 single point on a slab in our DFT code, with a search for lower electronic states, 2 runs (70 to 82 atoms): 141 to 190 s each on 16 vCPUs (AMD EPYC).", "optB88-vdW single point on a slab in our DFT code, with a search for lower electronic states, 2 runs (70 to 82 atoms): 41 to 144 s each on 16 vCPUs (AMD EPYC, Intel Xeon).", "RPBE single point on a slab in our DFT code, with a search for lower electronic states, 2 runs (70 to 82 atoms): 38 to 79 s each on 16 vCPUs (AMD EPYC, Intel Xeon).", "rev-vdW-DF2 force constants of an adsorbate by finite differences in our DFT code, 2 runs (82 atoms): 654 to 687 s each on 16 vCPUs (AMD EPYC, Intel Xeon)."]}